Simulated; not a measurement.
{"formula": "C10H4Ba2O9", "space_group": "C2/c", "property": "effective masses", "method": {"name": "r²SCAN+rVV10 without spin–orbit coupling or phonons, as the bare bands' conductivity masses, averaged over each edge's carriers at 300 K", "program": "The DFT code and BoltzTraP2 26.3.1", "known_error": "We have no test on bands as narrow as its holes', whose masses depend strongly on the functional, and whose real carriers often hop as small polarons, while in our tests the electrons' masses of 12 semiconductors were 8% off HSE06's."}, "notes": ["A carrier's mass is the harmonic mean over directions.", "The distance to the next band is the least at one k-point, among the states within 0.1 eV of the edge.", "Values are capped at 50 mₑ. A heavier mass is only rough, and the interpolation's noise can make it far too light.", "Coordinates of k are in the reciprocal axes of the conventional cell.", "The remaining notes are on the crystal's structure and ground state.", "The gap in r²SCAN+rVV10 is typically 20 to 30% too narrow, by our tests."], "values": {"electron_mass_mₑ": 2.4, "electron_masses_by_direction_mₑ": {"at 6° from [101]": 0.88, "at 3° from [10−1]": 12, "along b": 24}, "electron_density_of_states_mass_mₑ": 5.5, "effective_density_of_conduction_states_at_300_K_per_cm3": 3.2e+20, "conduction_bottom_at": "near k = (0.4, 0, −0.4)", "distance_to_the_next_conduction_band_eV": 0.53, "hole_mass_mₑ": 3.8, "hole_masses_by_direction_mₑ": {"along [101]": 1.3, "at 8° from [10−1]": 36, "along b": "over 50"}, "hole_density_of_states_mass_mₑ": 6.5, "effective_density_of_valence_states_at_300_K_per_cm3": 4.1e+20, "valence_top_at": "Γ", "distance_to_the_next_valence_band_eV": 0.09}, "structure": {"cell": {"a": 7.784, "b": 17.489, "c": 8.97, "beta": 115.08}, "sites": [["Ba", "4e", 0, 0.0294, 0.25], ["Ba", "4e", 0, 0.4315, 0.25], ["H", "8f", 0.0646, 0.3115, 0.6133], ["H", "8f", 0.1084, 0.2201, 0.2935], ["C", "8f", 0.0739, 0.2846, 0.9386], ["C", "8f", 0.0852, 0.2057, 0.9603], ["C", "8f", 0.0936, 0.16, 0.5874], ["C", "8f", 0.2051, 0.4118, 0.9337], ["C", "8f", 0.2355, 0.3287, 0.9763], ["O", "4e", 0, 0.1854, 0.25], ["O", "8f", 0.0799, 0.0872, 0.5726], ["O", "8f", 0.1742, 0.4569, 0.0302], ["O", "8f", 0.1986, 0.4319, 0.7968], ["O", "8f", 0.2505, 0.1936, 0.6424]], "relaxed_in": "r²SCAN+rVV10", "starting_structure": "a measured one from the Crystallography Open Database"}, "ground_state": {"method": "r²SCAN+rVV10", "program": "dft", "energy_above_hull_meV_per_atom": 121, "magnetic_order": "none"}, "notes_on_the_results": {"notes": ["Holes, whose edge lies at Γ: 1.33 mₑ along [101], 35.5 at 8° from [10−1] and 530 along b, with a harmonic mean of 3.83. Their density-of-states mass, with all bands and valleys, is 6.47 mₑ. At the edge's own wavevector, the next band lies 0.22 eV lower. Among the states within 0.1 eV of the edge, that vertical distance falls to about 0.09 eV."]}, "run_times": {"this_property": ["r²SCAN+rVV10 single point with band energies, 6 runs (50 atoms, 20 k-points): from 10 s (bands at 1 k-point) to 95 s (bands at 320 k-points) on 16 vCPUs (AMD EPYC), summing to 5.6 min.", "BoltzTraP2, band interpolation and Boltzmann transport (50 atoms, 5 bands, 518 irreducible k-points): 4 s on 4 vCPUs (AMD EPYC).", "Together these used 90 vCPU-minutes."]}}